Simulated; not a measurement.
{"formula": "KMo3O9", "space_group": "C2/m", "property": "the gap and the moments in a hybrid functional", "method": {"name": "a hybrid functional, starting from the crystal as relaxed in r²SCAN+U (U = 2.7 eV on Mo)", "program": "dft", "settings": {"hybrid": "PBE0"}, "run_in": "PBE0", "as_run": ["The DFT code calculated the crystal as relaxed in r²SCAN+U, with no atom moved and in its magnetic order, in PBE0, which has 25% exact exchange at every range, with the rest of exchange and correlation from PBE."], "in_general": "Bands and any moments are made self-consistent in the hybrid from the ground state's magnetic order, with atoms held and without spin–orbit coupling. The less a crystal screens, the more exact exchange it needs. In our tests against 125 nonmagnetic solids' measured gaps, HSE06 was mostly nearer where PBE0 gave under 5 eV, which averaged 0.5 too wide. PBE0 was nearer above. Beyond 6.5 eV both fell short. The DFT code gives the levels and the moments, and our own scripts find the band edges among them."}, "notes": ["The DFT code calculated the crystal as relaxed in r²SCAN+U, with no atom moved and in its magnetic order, in PBE0, which has 25% exact exchange at every range, with the rest of exchange and correlation from PBE."], "structure": {"cell": {"a": 14.634, "b": 7.666, "c": 6.409, "beta": 92.4}, "sites": [["K", "4i", 0.1909, 0, 0.8391], ["Mo", "4i", 0.3768, 0, 0.3616], ["Mo", "8j", 0.0604, 0.2399, 0.2665], ["O", "4g", 0, 0.2442, 0], ["O", "4i", 0.0374, 0, 0.2942], ["O", "4i", 0.2763, 0, 0.4856], ["O", "4i", 0.3481, 0, 0.102], ["O", "4i", 0.4609, 0, 0.6943], ["O", "8j", 0.0826, 0.2634, 0.5861], ["O", "8j", 0.1702, 0.2348, 0.1993]], "relaxed_in": "r²SCAN+U (U = 2.7 eV on Mo)", "starting_structure": "a measured one from the Crystallography Open Database"}, "values": {"band_gap_by_PBE0_in_eV": 1.65}, "notes_on_the_results": {"notes": ["Band gap (PBE0): 1.65 eV, indirect, from the zone-boundary point k = (0.5, 0.5, 0) to the zone-boundary point k = (0.5, 0.5, −0.5). The least direct gap is 1.66 eV, at the zone-boundary point k = (0.5, 0.5, 0). r²SCAN+U's own gap is 0.84 eV, and its least direct gap is 0.86 eV. Here k is in the reciprocal axes of the conventional cell.", "Moments in PBE0: Mo2 0.12 (0.18 before) μB, with a net moment of 0.00 μB per formula unit."]}, "run_times": {"this_calculation": ["PBE0 single point (26 atoms, 30 k-points, spin-polarised): 95 s on 16 vCPUs (AMD EPYC).", "PBE0 single point with band energies (26 atoms, 30 k-points, bands at 5 k-points, spin-polarised): 2.8 min on 16 vCPUs (AMD EPYC).", "Together these used 71 vCPU-minutes."]}}